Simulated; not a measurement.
{"formula": "HfRh3Si2", "space_group": "C2/m", "property": "electric field gradients and quadrupole couplings", "method": {"name": "r²SCAN", "program": "dft", "known_error": "In our tests on 74 crystals, 83 quadrupole couplings of various elements lay typically 10% from the measured ones, and within 25% four times in five, though small ones can be far off."}, "notes": ["The gradients are for atoms at rest. Vzz is the tensor's principal value of largest size. A coupling is the size of eQVzz/h, for the isotope's tabulated quadrupole moment Q (Stone, IAEA, INDC(NDS)-0833, 2021). A site's number counts its element's sites in the structure's order.", "Spin–orbit coupling is left out, which can move the gradients at and beside Hf. In our tests it moved some heavy elements' by next to nothing, and Bi's in Bi₂Se₃ by over half."], "caution": "Some of these results are doubtful; see the notes after them.", "structure": {"cell": {"a": 15.662, "b": 3.826, "c": 9.487, "beta": 108.89}, "sites": [["Hf", "2a", 0, 0, 0], ["Hf", "4i", 0.1571, 0, 0.6874], ["Rh", "2d", 0, 0.5, 0.5], ["Rh", "4i", 0.0372, 0, 0.3232], ["Rh", "4i", 0.2193, 0, 0.3893], ["Rh", "4i", 0.3206, 0, 0.0436], ["Rh", "4i", 0.3842, 0, 0.8087], ["Si", "4i", 0.1955, 0, 0.129], ["Si", "4i", 0.3632, 0, 0.5511], ["Si", "4i", 0.458, 0, 0.2201]], "relaxed_in": "r²SCAN", "starting_structure": "a calculated one from the Alexandria database"}, "values": {"sites": {"Hf1": {"Vzz_1e21_V_per_m2": -33.5, "asymmetry": 0.81, "Vzz_axis": "at 44° to its shortest bond (to Rh)", "isotope": "177Hf", "quadrupole_coupling_size_MHz": 2728, "highest_NQR_line_MHz": 543}, "Hf2": {"Vzz_1e21_V_per_m2": 8.99, "asymmetry": 0.81, "Vzz_axis": "at 46° to its shortest bond (to Si)", "isotope": "177Hf", "quadrupole_coupling_size_MHz": 733, "highest_NQR_line_MHz": 146}, "Rh1": {"Vzz_1e21_V_per_m2": 2.52, "asymmetry": 0.33}, "Rh2": {"Vzz_1e21_V_per_m2": -3.26, "asymmetry": 0.92}, "Rh3": {"Vzz_1e21_V_per_m2": -2.6, "asymmetry": 0.21}, "Rh4": {"Vzz_1e21_V_per_m2": -8.15, "asymmetry": 0.17}, "Rh5": {"Vzz_1e21_V_per_m2": 6.49, "asymmetry": 0.87}, "Si1": {"Vzz_1e21_V_per_m2": -2.16, "asymmetry": 0.87}, "Si2": {"Vzz_1e21_V_per_m2": 1.37, "asymmetry": 0.4}, "Si3": {"Vzz_1e21_V_per_m2": 3.14, "asymmetry": 0.34}}}, "ground_state": {"method": "r²SCAN", "program": "dft", "energy_above_hull_meV_per_atom": 75, "magnetic_order": "none"}, "notes_on_the_results": {"notes": ["At Rh1, Rh2, Rh3, Rh4, Rh5, Si1, Si2 and Si3, a coarser mesh of k-points may change the gradient by up to a quarter, or by 0.04 × 10²¹ V/m² where it is small.", "Where the asymmetry is near 1, Vzz's sign and axis say little."]}, "run_times": {"this_property": ["r²SCAN single point with electric field gradients, 2 runs (18 atoms): 31 s (392 k-points) and 91 s (875 k-points) on 16 vCPUs (Intel Xeon)."]}}